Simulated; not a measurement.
{"formula": "PtPb", "space_group": "P6_3/mmc", "property": "relaxed structure and ground state", "method": {"name": "vdW-DF3-opt2", "program": "VASP 6.6.1", "in_general": "The crystal is relaxed with density functional theory in VASP, a plane-wave PAW code, using vdW-DF3-opt2, a nonlocal van der Waals functional, with spin. DFT starts from a learned potential's guess (PET-MAD or PET-OMat) where that lies near the starting structure, and from the starting structure too where the guess goes far. A few collinear magnetic orders are tried wherever a moment survives, and the relaxation keeps the starting symmetry unless such an order lowers it. All this is at 0 K, for perfectly ordered crystals, without zero-point energy, spin–orbit coupling or a Hubbard U. VASP gives the energies, forces and stresses, and our own optimiser moves the atoms and the cell, with the stress corrected for the finite cutoff."}, "values": {"volume_Å3_per_atom": 22.56, "density_g_per_cm3": 14.8, "formation_energy_eV_per_atom": -0.195, "band_gap_eV": 0.0, "magnetic_order": "none"}, "structure": {"cell": {"a": 4.342, "c": 5.527}, "sites": [["Pt", "2a", 0, 0, 0], ["Pb", "2c", "1/3", "2/3", 0.25]], "relaxed_in": "vdW-DF3-opt2", "starting_structure": "a calculated one from the Materials Project", "before_relaxation": {"space_group": "P6_3/mmc", "cell": {"a": 4.327, "c": 5.525}, "sites": [["Pt", "2a", 0, 0, 0], ["Pb", "2c", "1/3", "2/3", 0.25]]}}, "notes_on_the_results": {"notes": ["Relaxed PtPb: space group P6_3/mmc, 4 atoms in the primitive cell, 22.56 Å³ per atom, 14.80 g/cm³", "Neighbours: Pt has 2 Pt at 2.76 Å and 6 Pb at 2.86 Å. Pb has 6 Pt at 2.86 Å. The shortest Pb–Pb distance is 3.73 Å.", "Formation energy: −0.195 eV per atom, from fcc Pt (space group Fm-3m) and fcc Pb (space group Fm-3m).", "Magnetism: no moments. No lower state came from starting with parallel or opposed spins.", "Band gap (vdW-DF3-opt2): none, so it is a metal. The density of states at the Fermi level, averaged over about 0.1 eV, is 0.53 per eV per atom."]}, "run_times": {"this_calculation": ["VASP, vdW-DF3-opt2 single point, 8 runs (light settings): from 23 s (4 atoms, 384 k-points) to 2.7 min (8 atoms, 192 k-points, spin-polarised) on 16 vCPUs, summing to 11 min.", "The learned potential PET-OMat, finite-difference Hessian to precondition DFT's relaxation, 2 runs (4 atoms): 9 s each on 4 vCPUs (AMD EPYC).", "VASP, vdW-DF3-opt2 relaxation, 2 runs (4 atoms, 3 steps): 86 s (294 k-points) and 3.1 min (1,440 k-points) on 16 vCPUs (AMD EPYC).", "VASP, vdW-DF3-opt2 single point with band energies (4 atoms, 567 k-points, bands at 114 k-points): 62 s on 16 vCPUs (AMD EPYC).", "Together these used 4.5 vCPU-hours."]}}